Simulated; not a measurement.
{"material": "amorphous SiO₂/largely crystalline HfO₂ with an oxide layer of 50% Bi and 50% Ca", "family": "dipole layers between amorphous silica and largely crystalline hafnia", "design": {"dopant": "Ca", "codopant": "Bi", "share": 50}, "added_cations_1e14_per_cm2": {"Bi": 3.63, "Ca": 3.63}, "method": "Learned potentials made this structure. NEP89 quenched the two films, and PET-MAD relaxed them, and then, with every mass set to 25 u, melted the middle of the stack at 5000 K, held it at 3200 K for 4.5 ps, cooled it to 1400 K in 9 ps and then to 100 K, and relaxed it. r²SCAN at 500 eV (PAW, Γ point, dipole correction) then relaxed it for up to 12 steps, towards 0.12 eV/Å. Atoms tagged 0 stayed where the potentials put them, and those tagged 2 moved as one body. The undoped stacks' and crystalline oxides' values were calculated beforehand in the DFT code, with the same PAW files. A threshold shift is the vacuum step of a blank, which is the same stack with a layer of HfO₂, less this stack's.", "check_against_measurements": "This method missed its check: for six elements, differences between mean shifts were 0.32 V off, where 0.25 was allowed and predicting no change gives 0.44. That supports a large change's direction, and not its size. The other quantities are unchecked. No measured shift was compared for Bi. No measured shift was compared for Ca.", "limits": "There is no silicon channel, gate metal or fixed charge, and the layer was put at the interface by hand. The potentials have no explicit long-range electrostatics. PET-MAD's energies favour large dipoles more than r²SCAN's do, so it probably exaggerates differences between layers. The slab's free faces can set its gap. The melt's height is fixed by an assumed volume for each oxide, which the added thickness mostly repeats.", "note": "This is one small glass. Its step scatters from glass to glass by 0.6 to 1.2 V, depending on the layer, so only the mean of many is a prediction. A state's shares are as the DFT code divides it among the atoms, and another division would give other shares.", "zero_of_the_shifts": "The blank only adds HfO₂ to HfO₂, which should shift nothing, yet its vacuum step lies 0.26 ± 0.05 V from that of the stack with no layer, for an unknown cause. So the zero of these shifts is unsure by about that much, and those from the blank were mostly more negative than the measured ones.", "threshold_shift_of_all_cells_V": {"mean": -0.897, "standard_error": 0.081, "cells": 127, "mean_from_the_stack_with_no_layer": -0.626}, "left_out_of_the_mean_because": "the gap was under 0.2 eV", "r2SCAN": {"vacuum_step_hafnia_less_silica_eV": -3.463, "slab_gap_eV": 0.061, "highest_filled_state_shares": {"O": 0.95, "Si": 0.05, "Hf": 0.0, "Ca": 0.0, "Bi": 0.0}, "lowest_empty_state_shares": {"O": 0.42, "Si": 0.01, "Hf": 0.03, "Ca": 0.02, "Bi": 0.52}, "threshold_shift_V": 2.465, "largest_force_left_eV_per_angstrom": 0.294, "dopants": {"Bi": {"effective_coordination_number": 3.22, "oxygen_bond_angstrom": 2.13, "share_of_its_oxygens_on_Si": 0.6, "share_of_its_oxygens_on_Hf": 0.2}, "Ca": {"effective_coordination_number": 4.56, "oxygen_bond_angstrom": 2.319, "share_of_its_oxygens_on_Si": 0.6, "share_of_its_oxygens_on_Hf": 0.4}}, "Si_O_Si_bridges": 41, "oxygens_on_one_Si": 14, "O_O_bonds": 0}, "structure_from_the_learned_potentials": {"cell_angstrom": [10.5, 10.5, 29.0], "elements": "O O Si Si Si Si O Si O O O Si O O O O O O O O Si Si Si Si O O O O O O O Si O O O O O O Si O Si O O O Si Si Si Si O O Si Si Si O O O Si O O O O O O Si Si Si O O O O O O Hf O O O Hf O Hf O O Hf Hf O Hf O O O O Hf O Hf Hf O O O O O O O O O O O O O O O O Hf O O Hf Hf O Hf O O O O Hf Hf Hf O Hf Hf Hf Hf O O O O O O Hf O O O O Hf Hf O O Hf O O O Ca O Ca Ca O Bi Bi Ca O O O Bi O Bi O", "tags": "010000111110011101010010010000100010011011011011111011111011000100110000112111222221222122211122112221212111111212222112121212211211222112112121111111111111111111", "positions_angstrom": [[1.488, 1.186, 6.838], [3.901, 1.322, 10.063], [5.208, 3.607, 6.182], [2.001, 6.512, 8.402], [0.108, 1.765, 7.532], [2.524, 10.424, 6.612], [10.33, 6.674, 10.861], [9.095, 1.338, 12.107], [4.59, 3.373, 11.886], [3.579, 1.064, 12.702], [8.373, 2.372, 11.058], [10.142, 4.735, 7.832], [2.964, 9.984, 8.13], [0.444, 1.882, 9.143], [5.16, 9.591, 9.817], [8.478, 10.325, 11.95], [0.076, 7.246, 5.038], [0.376, 6.804, 15.533], [6.92, 10.474, 6.05], [7.568, 7.725, 12.589], [5.449, 0.636, 6.384], [6.545, 5.991, 6.323], [4.646, 4.956, 11.478], [3.738, 6.014, 6.046], [5.057, 3.62, 7.798], [6.658, 3.894, 9.868], [7.717, 6.801, 5.567], [5.443, 2.107, 5.705], [2.614, 6.814, 5.214], [1.752, 9.341, 5.68], [2.326, 7.224, 9.8], [5.653, 4.68, 8.861], [9.348, 0.839, 7.023], [1.266, 7.563, 7.406], [6.778, 7.769, 10.15], [9.539, 5.99, 7.011], [3.376, 6.123, 7.632], [4.907, 8.008, 12.239], [10.104, 5.275, 11.623], [9.103, 8.836, 6.153], [6.3, 7.355, 11.623], [0.187, 3.951, 10.896], [10.342, 3.314, 7.052], [0.157, 1.332, 11.632], [8.197, 3.856, 10.324], [9.23, 7.217, 5.967], [3.64, 2.088, 11.452], [8.315, 9.133, 13.068], [4.468, 5.15, 9.888], [9.036, 4.285, 8.987], [0.75, 2.473, 10.624], [4.172, 0.146, 9.009], [3.557, 7.356, 12.848], [8.499, 4.949, 11.515], [1.864, 4.876, 16.501], [2.17, 8.146, 12.468], [0.414, 5.62, 16.597], [7.96, 9.428, 8.247], [2.242, 2.775, 11.107], [5.68, 8.347, 7.617], [6.523, 4.466, 5.756], [3.907, 4.44, 5.619], [3.986, 0.092, 5.864], [6.41, 8.839, 8.9], [1.427, 7.761, 5.79], [8.323, 10.082, 6.821], [5.999, 5.758, 11.89], [3.458, 5.75, 12.333], [5.176, 6.732, 5.856], [1.083, 5.178, 8.442], [6.45, 5.825, 7.974], [5.37, 0.556, 8.003], [7.434, 1.832, 19.802], [2.174, 5.733, 20.184], [7.483, 4.294, 22.14], [5.86, 8.183, 19.706], [5.527, 9.774, 18.545], [9.28, 5.707, 20.267], [7.484, 8.075, 23.519], [0.488, 6.828, 21.937], [3.983, 4.3, 22.149], [5.734, 5.41, 22.423], [3.982, 8.078, 23.524], [2.208, 8.255, 20.159], [5.734, 0.166, 22.431], [0.484, 4.299, 22.149], [9.233, 1.529, 23.911], [3.964, 3.279, 18.177], [2.232, 1.534, 23.919], [3.983, 2.83, 23.543], [5.734, 1.531, 23.909], [0.428, 7.2, 19.811], [7.461, 6.918, 19.892], [5.671, 5.08, 16.39], [2.234, 9.226, 23.956], [2.233, 3.978, 23.962], [3.913, 0.536, 18.306], [3.822, 8.499, 18.199], [9.23, 3.974, 23.961], [0.486, 9.553, 22.139], [3.976, 1.581, 21.956], [7.432, 0.261, 18.411], [2.232, 6.784, 23.902], [7.294, 9.604, 14.211], [7.482, 1.576, 21.954], [9.346, 0.444, 20.218], [0.651, 0.668, 18.298], [7.525, 5.758, 18.313], [6.08, 9.222, 16.685], [5.75, 4.48, 18.192], [2.298, 3.007, 20.094], [3.971, 6.829, 21.938], [9.47, 9.948, 18.422], [0.485, 8.076, 23.524], [5.736, 9.222, 23.951], [2.234, 0.172, 22.436], [7.484, 9.549, 22.132], [9.004, 8.224, 19.524], [5.769, 2.962, 19.953], [3.982, 9.553, 22.139], [2.244, 9.751, 18.769], [0.483, 2.829, 23.543], [4.036, 1.936, 19.835], [9.235, 6.779, 23.891], [0.507, 1.974, 19.875], [9.233, 5.41, 22.423], [2.233, 5.416, 22.428], [3.966, 7.076, 19.822], [5.674, 0.447, 20.291], [5.736, 3.976, 23.962], [9.162, 2.958, 20.048], [2.237, 0.474, 20.342], [5.732, 6.782, 23.889], [0.485, 1.581, 21.956], [7.483, 2.827, 23.539], [0.496, 3.419, 18.388], [9.199, 10.38, 16.406], [9.232, 9.219, 23.949], [0.347, 5.986, 18.204], [9.114, 4.374, 18.526], [9.235, 0.166, 22.432], [5.685, 5.706, 20.25], [7.482, 6.823, 21.935], [2.343, 4.426, 18.548], [3.414, 7.25, 14.463], [9.725, 8.559, 13.568], [9.113, 1.693, 13.711], [4.753, 7.08, 16.334], [1.756, 2.855, 14.392], [1.188, 8.613, 14.56], [2.04, 5.086, 14.18], [0.599, 8.648, 18.248], [7.206, 0.33, 15.839], [3.248, 1.481, 14.713], [8.98, 6.379, 14.306], [7.507, 3.158, 18.116], [1.553, 0.274, 15.112], [3.955, 5.849, 18.271], [0.004, 1.817, 15.371], [0.063, 5.361, 13.156], [0.939, 8.384, 10.752], [9.574, 4.711, 16.416]]}, "structure_after_r2SCAN": {"cell_angstrom": [10.5, 10.5, 29.0], "elements": "O O Si Si Si Si O Si O O O Si O O O O O O O O Si Si Si Si O O O O O O O Si O O O O O O Si O Si O O O Si Si Si Si O O Si Si Si O O O Si O O O O O O Si Si Si O O O O O O Hf O O O Hf O Hf O O Hf Hf O Hf O O O O Hf O Hf Hf O O O O O O O O O O O O O O O O Hf O O Hf Hf O Hf O O O O Hf Hf Hf O Hf Hf Hf Hf O O O O O O Hf O O O O Hf Hf O O Hf O O O Ca O Ca Ca O Bi Bi Ca O O O Bi O Bi O", "tags": "010000111110011101010010010000100010011011011011111011111011000100110000112111222221222122211122112221212111111212222112121212211211222112112121111111111111111111", "positions_angstrom": [[1.488, 1.186, 6.838], [3.95, 1.334, 10.093], [5.208, 3.607, 6.182], [2.001, 6.512, 8.402], [0.108, 1.765, 7.532], [2.524, 10.424, 6.612], [10.4, 6.606, 10.931], [9.042, 1.445, 12.042], [4.499, 3.522, 11.902], [3.638, 1.205, 12.766], [8.357, 2.443, 10.985], [10.142, 4.735, 7.832], [2.964, 9.984, 8.13], [0.414, 1.888, 9.15], [5.155, 9.588, 9.805], [8.21, 10.536, 11.944], [0.076, 7.246, 5.038], [0.312, 7.579, 15.278], [6.92, 10.474, 6.05], [7.589, 7.834, 12.499], [5.449, 0.636, 6.384], [6.545, 5.991, 6.323], [4.601, 5.093, 11.452], [3.738, 6.014, 6.046], [5.057, 3.62, 7.798], [6.632, 3.916, 9.89], [7.717, 6.801, 5.567], [5.443, 2.107, 5.705], [2.614, 6.814, 5.214], [1.752, 9.341, 5.68], [2.28, 7.227, 9.798], [5.653, 4.68, 8.861], [9.348, 0.839, 7.023], [1.266, 7.563, 7.406], [6.817, 7.786, 10.068], [9.539, 5.99, 7.011], [3.376, 6.123, 7.632], [4.988, 8.176, 12.169], [10.051, 5.258, 11.707], [9.103, 8.836, 6.153], [6.32, 7.436, 11.532], [0.146, 3.908, 11.036], [10.342, 3.314, 7.052], [0.106, 1.285, 11.609], [8.174, 3.928, 10.299], [9.23, 7.217, 5.967], [3.655, 2.159, 11.439], [8.396, 9.223, 12.866], [4.461, 5.202, 9.858], [9.053, 4.321, 9.003], [0.719, 2.462, 10.628], [4.172, 0.146, 9.009], [3.543, 7.644, 12.639], [8.45, 4.99, 11.513], [1.706, 5.596, 16.326], [2.241, 8.491, 12.15], [0.344, 6.481, 16.416], [7.96, 9.428, 8.247], [2.215, 2.743, 11.085], [5.679, 8.367, 7.538], [6.523, 4.466, 5.756], [3.907, 4.44, 5.619], [3.986, 0.092, 5.864], [6.383, 8.847, 8.812], [1.427, 7.761, 5.79], [8.323, 10.082, 6.821], [5.97, 5.864, 11.871], [3.438, 5.995, 12.251], [5.176, 6.732, 5.856], [1.083, 5.178, 8.442], [6.45, 5.825, 7.974], [5.37, 0.556, 8.003], [7.256, 2.747, 19.571], [2.048, 6.691, 20.011], [7.322, 5.271, 21.917], [5.716, 9.141, 19.426], [5.391, 10.718, 18.234], [9.137, 6.667, 20.032], [7.323, 9.052, 23.296], [0.328, 7.805, 21.714], [3.823, 5.276, 21.926], [5.573, 6.387, 22.2], [3.821, 9.054, 23.302], [2.073, 9.215, 19.924], [5.573, 1.143, 22.208], [0.323, 5.276, 21.926], [9.072, 2.506, 23.689], [3.808, 4.203, 17.996], [2.072, 2.51, 23.696], [3.822, 3.806, 23.32], [5.573, 2.508, 23.686], [0.299, 8.149, 19.588], [7.295, 7.878, 19.672], [5.54, 5.894, 16.208], [2.073, 10.203, 23.733], [2.073, 4.955, 23.739], [3.765, 1.479, 18.028], [3.665, 9.441, 17.962], [9.069, 4.951, 23.738], [0.326, 10.53, 21.916], [3.815, 2.557, 21.733], [7.272, 1.191, 18.157], [2.071, 7.76, 23.68], [7.723, 9.456, 14.334], [7.321, 2.553, 21.731], [9.173, 1.393, 20.016], [0.453, 1.636, 18.045], [7.342, 6.697, 18.117], [5.913, 10.029, 16.412], [5.581, 5.389, 18.024], [2.138, 3.939, 19.896], [3.811, 7.806, 21.716], [9.28, 10.867, 18.242], [0.325, 9.053, 23.301], [5.575, 10.199, 23.728], [2.073, 1.149, 22.214], [7.323, 10.526, 21.91], [8.833, 9.164, 19.326], [5.603, 3.89, 19.769], [3.821, 10.53, 21.916], [2.082, 10.69, 18.502], [0.323, 3.806, 23.321], [3.869, 2.852, 19.6], [9.074, 7.756, 23.668], [0.33, 2.922, 19.657], [9.073, 6.386, 22.2], [2.072, 6.393, 22.205], [3.817, 8.041, 19.585], [5.498, 1.37, 20.046], [5.576, 4.952, 23.739], [8.968, 3.887, 19.866], [2.077, 1.412, 20.091], [5.571, 7.759, 23.667], [0.324, 2.558, 21.734], [7.323, 3.804, 23.317], [0.306, 4.402, 18.266], [9.094, 11.149, 16.223], [9.072, 10.196, 23.726], [0.41, 6.958, 17.985], [8.915, 5.303, 18.348], [9.074, 1.143, 22.209], [5.521, 6.674, 20.051], [7.321, 7.799, 21.712], [2.182, 5.362, 18.383], [3.305, 7.682, 14.252], [9.913, 8.773, 12.971], [9.092, 1.857, 13.635], [4.626, 7.874, 16.074], [1.91, 3.258, 14.336], [1.274, 9.166, 14.124], [2.018, 5.48, 14.071], [0.419, 9.604, 18.086], [7.244, 0.732, 15.224], [3.339, 1.857, 14.717], [8.924, 6.736, 14.234], [7.333, 4.088, 17.934], [1.564, 0.728, 15.158], [3.8, 6.78, 18.058], [0.047, 2.298, 15.242], [-0.089, 5.381, 13.278], [0.782, 8.413, 10.572], [9.423, 5.677, 16.328]]}, "run_times": ["melt and quench of 2 cells with the learned potential PET-MAD, 64 runs (162 atoms): 3,067 to 6,773 s each on 4 vCPUs (AMD EPYC, Intel Xeon).", "r²SCAN relaxation, 128 runs (162 atoms): 112 to 903 s each on 16 vCPUs (AMD EPYC, Intel Xeon).", "HSE06 single point, 4 runs (162 atoms): 463 to 796 s each on 16 vCPUs (AMD EPYC)."]}